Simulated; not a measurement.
{"title": "HCl splitting its H–Cl bond, from starts over AlF and O, on fluorinated α-Al₂O₃(0001), with 5.1 terminal F and 5.1 bridging F per nm², at site 2", "sort": "a cation's further halogenation", "process": "chemical etching, by neutral molecules or atoms in a vacuum, with no ions, light or solvent", "equation": "*AlF + *O + HCl(g) → *AlF–Cl + *O–H", "notation": "A star marks an atom that is bound to the rest of the solid, a dot a dangling bond, and (g) one molecule or atom in the gas. A cation is written with every halogen that touches it, shared ones included, and without its other anions, so that isn't its valence.", "surface": "fluorinated α-Al₂O₃(0001), with 5.1 terminal F and 5.1 bridging F per nm².", "molecules": ["HCl, hydrogen chloride"], "series": [{"series": "A molecule parts over two of the surface's atoms (the proton's relay: none; the surface: fluorinated α-Al₂O₃(0001), with 5.1 terminal F and 5.1 bridging F per nm²; the site: 2; the cation's halogens: F; the atoms to which its halves are drawn: Al and O)", "what_changes": "the etchant", "here": "HCl"}, {"series": "A molecule parts over two of the surface's atoms (the etchant: HCl; the proton's relay: none; the cation's halogens: F; the atoms to which its halves are drawn: a cation and O)", "what_changes": "the surface and its site", "here": "fluorinated α-Al₂O₃(0001), with 5.1 terminal F and 5.1 bridging F per nm²; site 2, Al and O"}], "method": {"slab": "The slab was cut from the bulk crystal, with 4 Al–O₃–Al layers, of which the lowest is held. Some of the top layer's O were each exchanged for two F, at places that were sought with the learned potential PET-MAD and ranked in r²SCAN+rVV10. Its back has the same ending, which is held too. For this record DFT relaxed all but the 42 held atoms of the slab's 154 (Al₅₆O₇₀F₂₈), in a periodic cell of 12.58 by 12.58 Å at 120° (1.37 nm²) that is 25 Å high. The cell's sides and the held atoms' places were set beforehand, with our DFT code, another plane-wave PAW code.", "dft": "Plane-wave PAW DFT in VASP 6.6.1, with a cutoff of 500 eV, the Γ point alone, Gaussian smearing of 0.01 eV and a dipole correction. Each gas is one molecule in a box, at the same cutoff. The PAW datasets are VASP's Al, Cl_h, F_GW_new, H_GW and O_GW_new, whose projectors are applied in real space on slabs. Structures were converged on r²SCAN+rVV10's own forces, to 0.03 eV/Å unless a doubt says otherwise, by our optimiser, in which a learned potential only chooses the next point. Each energy is then a single point from a fresh start, with its total moment held at a whole number. Where a closed shell on a slab had orbitals that polarise easily, or a narrow gap, a start with opposed moments was tried too, and a triplet if that won, if the gap was narrow or, in r²SCAN+rVV10, if one atom had filled and empty levels close together. A molecule with a small gap was tried at other total moments. Other methods began from r²SCAN+rVV10's moments, and on a slab kept an open shell's total. The lowest state is given, and that search can miss a lower one. The values in HSE06-D3(BJ), rev-vdW-DF2 and RPBE are such single points on r²SCAN+rVV10's structures, and not those methods' own minima or saddles. RPBE has no dispersion term, so can put a state that dispersion binds, as it does a large adsorbed molecule, far too high. Short launches in RPBE start each run, seed its spins, and print the charges of r²SCAN+rVV10's orbitals, which they then hold still. Their energies and forces, of which VASP can warn, aren't used. HSE06's exact exchange is on VASP's coarser grid (PRECFOCK = Fast), which by an estimate puts about 1% of such cases off by 0.02 to 0.05 eV, or over 10% of a small value.", "search": "Paths were searched with the potential PET-MAD (PET-MAD-S 1.6, learned from r²SCAN without spin), with D3(BJ) added. From 5 choices of reacting atoms it relaxed 108 poses with the bonds half made, tried to climb from 17 of them to saddles, and drove the bonds from 26 other starts, and found 30 paths, repeats included. One of the lowest paths was then tried in DFT. Each saddle has a negative curvature in DFT, and was followed down on both sides. A lower path, or another reaction altogether, may exist. Any barrier between the gas and the path's start wasn't searched for in DFT. Beside those counts, a second search from 30 new starts, with another learned potential, offered DFT no further path.", "zero_point_terms": "They are harmonic, from the vibrations of 11 atoms at and around the reacting bonds, with all the others held. DFT's are from central differences of 0.03 Å, which soften the turning of an X–H, so that a free H₂'s or HF's reads up to about 200i cm⁻¹. "}, "known_errors": ["This sort of step hasn't been checked against measurements. Where 17 saddles from the same search were set against experiments, mostly for small molecules on silicon and metals, r²SCAN+rVV10's energy from the gas was off by 0.38 eV on average (70% of their mean size), and too low in 16. These checks, and any counts of repeated searches, are from calculations in our DFT code, another code. The quickest 26 of 28 steps that were searched afresh in both codes had the same sort of outcome, though in one a search found only a part of the path. Their r²SCAN+rVV10 barriers and other energies differed by a mean 0.018 eV (under 2%), and by at most 0.05 eV but for two reaction energies (0.13 and 0.28 eV), whose searches probably found different products. The other 2 weren't compared.", "In a random 44 steps with a whole barrier, a harder search from another seed moved that by a mean 0.04 eV (3%), and lowered no highest saddle by over 0.05 eV, but in two it found only a barrier 0.3 or 0.5 eV (5 or 48%) higher. Of eight with a partial or stray path, it lowered one by 1.05 eV (75% of those barriers' mean). Of 11 with no barrier, it gave a saddle in one. ", "Energies are electronic ones, extrapolated to no smearing, with no zero-point, thermal or entropy terms and no spin–orbit coupling. They hold for this slab and coverage, and the slab's size wasn't varied for this case."], "reacting_bonds": {"mechanism_searched": "The molecule's Cl goes to Al. Its H is drawn towards O, but may end elsewhere.", "site_and_mechanism": "over two bonded atoms", "bonds_to_form": ["Al113–Cl155"], "bonds_to_break": ["Cl155–H156"], "pairs_that_the_search_drew_together": ["O127–H156"], "bonds_free_to_break_or_stay": ["Al113–O127"]}, "outcome": "No stable product was found. The atoms had to be dragged into the product's bonding, and fell out of it when they were let go. Any saddle among the states only leads to an intermediate on the way.", "values": [{"quantity": "barrier", "definition": "The step has no stable product, and so no barrier.", "eV": null}, {"quantity": "adsorption energy", "definition": "The energy of the adsorbed complex less that of the reactants apart. It's negative where the gas binds, before it reacts. Only places near the reacting sites were searched.", "eV": {"r²SCAN+rVV10": -0.46, "HSE06-D3(BJ)": -0.4, "rev-vdW-DF2": -0.37, "RPBE": 0.15}, "agreement": "The slab's 3 methods with dispersion agree on the sign, and span 0.09 eV, or 20% of r²SCAN+rVV10's value. RPBE, without dispersion, has the opposite sign to r²SCAN+rVV10.", "zero_point_term_to_add_eV": {"r²SCAN+rVV10": 0.05}}], "notes": ["No rate is given, since the barrier or the vibrations that were calculated don't support one."], "states": {"about": "All of these are r²SCAN+rVV10's, unless a key names another method. An atom's number is its place in the cell, and a bonded neighbour is any atom within about 1.3 times the sum of the covalent radii, which at a saddle can be a mere contact. Energies count from the surface before the step, with any arriving gas far away. An imaginary wavenumber is from DFT's curvature along a direction that the optimiser's model gave, so its size is roughly a lower limit. Stiff vibrations are the harmonic ones above 1300 cm⁻¹, of the atoms around the reacting bonds alone. A slab's gap and edges are those of the whole thin slab at its k-points, surface states and underside included, so they aren't the material's own. Where a molecule has no bound empty level, its LUMO is a state of its box. The dipole is the whole cell's, and is positive where its positive end is on top. Bader's charges are from VASP's smooth valence density, in basins that critic2 found, and in tests lay up to 0.23 e from those of our DFT code (about 6% of Si's, and 10% of H's). ", "in_order": [{"state": "the surface before the step", "is": "a minimum", "lengths_Å": {"Al113–O127": 1.78}, "bonded_neighbours_Å": {"Al113": "O127 1.78, O120 1.80, O87 1.88, O92 1.92, O100 1.97, F139 1.89", "O127": "Al145 1.75, Al113 1.78, Al106 1.88"}, "bader_charges_e": {"Al113": 2.51, "O127": -1.64}, "gap_eV": {"r²SCAN+rVV10": 6.53, "HSE06-D3(BJ)": 7.61}, "band_edges_from_the_vacuum_eV": {"r²SCAN+rVV10": {"highest_filled": -10.28, "lowest_empty": -3.75}, "HSE06-D3(BJ)": {"highest_filled": -11.19, "lowest_empty": -3.59}}, "dipole_e_Å": -0.01}, {"state": "the arriving gas", "is": "a molecule of HCl", "lengths_Å": {"Cl155–H156": 1.28}, "stiff_vibrations_per_cm": [2979], "bonded_neighbours_Å": {"Cl155": "H156 1.28", "H156": "Cl155 1.28"}, "bader_charges_e": {"Cl155": -0.3, "H156": 0.3}, "homo_lumo_gap_eV": {"r²SCAN+rVV10": 7.79, "HSE06-D3(BJ)": 8.3}}, {"state": "the adsorbed complex", "is": "a minimum off the path, the lowest that was found with the gas whole, which may lie at another site", "energy_eV": -0.46, "lengths_Å": {"Cl155–H156": 1.32, "Cl155–Al145": 2.48, "H156–F152": 1.59}, "stiff_vibrations_per_cm": [2426], "bonded_neighbours_Å": {"Al145": "F150 1.65, F135 2.12, O127 1.77, O122 1.77, Cl155 2.48", "F152": "Al142 1.66", "Cl155": "H156 1.32, Al145 2.48", "H156": "Cl155 1.32"}, "bader_charges_e": {"Al145": 2.5, "F152": -0.82, "Cl155": -0.44, "H156": 0.45, "sum over the atoms from the gas": 0.01}, "gap_eV": {"r²SCAN+rVV10": 6.5, "HSE06-D3(BJ)": 7.57}, "dipole_e_Å": 0.39, "other_bonds_since_the_reactants": "Al145–Cl155 formed"}, {"state": "the path's start", "is": "a minimum", "energy_eV": -0.32, "lengths_Å": {"Al113–Cl155": 3.76, "Cl155–H156": 1.3, "O127–H156": 2.97, "Al113–O127": 1.79}, "other_bonds_since_the_reactants": "Al145–Cl155 formed"}, {"state": "the saddle", "is": "a saddle", "energy_eV": 0.33, "lengths_Å": {"Al113–Cl155": 3.57, "Cl155–H156": 1.47, "O127–H156": 1.34, "Al113–O127": 1.83}, "angles_deg": {"H156–Cl155–Al113": 33, "O127–Al113–Cl155": 46}, "imaginary_wavenumber_per_cm": 634, "stiff_vibrations_per_cm": [1510], "bonded_neighbours_Å": {"Al113": "O120 1.81, O127 1.83, O87 1.88, O92 1.92, O100 1.93, F139 1.89", "O127": "Al113 1.83, Al145 1.92, Al106 1.97", "Cl155": "H156 1.47, Al145 2.33", "H156": "Cl155 1.47"}, "bader_charges_e": {"Al113": 2.51, "O127": -1.56, "Cl155": -0.55, "H156": 0.47, "sum over the atoms from the gas": -0.08}, "gap_eV": {"r²SCAN+rVV10": 6.3, "HSE06-D3(BJ)": 7.27}, "dipole_e_Å": 0.12, "other_bonds_since_the_reactants": "Al145–Cl155 formed"}, {"state": "intermediate 1", "is": "a minimum", "energy_eV": -0.19, "lengths_Å": {"Al113–Cl155": 4.18, "Cl155–H156": 1.96, "O127–H156": 0.98, "Al113–O127": 1.76}, "other_bonds_since_the_reactants": "Al145–Cl155 formed, and O127–Al145 parted"}, {"state": "the path's end", "is": "no minimum, but the point to which the atoms were dragged", "energy_eV": 0.89, "lengths_Å": {"Al113–Cl155": 2.74, "Cl155–H156": 2.53, "O127–H156": 0.98, "Al113–O127": 1.9}, "other_bonds_since_the_reactants": "Al145–Cl155 formed, and F135–Al145 parted"}]}, "structures": {"about": "Positions in Å of the reacting groups and the atoms that hold them, with the vacuum along +z. The minima and saddles are r²SCAN+rVV10's. The slab is periodic in its plane, so two bonded atoms may be printed a cell apart.", "the path's start": "O87 11.16 0.52 12.63; O92 12.85 -1.41 12.64; O100 13.68 0.93 12.65; Al106 10.82 2.14 13.56; Al113 12.47 0.02 13.88; O120 11.37 -1.13 14.72; O127 12.15 1.54 14.76; F139 14.04 -0.57 14.79; Al145 13.44 2.38 15.63; Cl155 13.05 0.56 17.56; H156 11.79 0.27 17.41", "the saddle": "O87 11.16 0.53 12.64; O92 12.85 -1.41 12.64; O100 13.67 0.94 12.67; Al106 10.80 2.14 13.56; Al113 12.48 0.02 13.87; O120 11.36 -1.11 14.73; O127 12.18 1.55 14.82; F139 14.04 -0.56 14.78; Al145 13.61 2.44 15.75; Cl155 12.86 0.89 17.31; H156 12.09 1.07 16.07"}, "run_times": ["search for the step's paths with the learned potential PET-MAD and D3(BJ) (156 atoms): 8,238 s on 16 vCPUs (AMD EPYC).", "starts for a second search with the learned potential PET-MAD and D3(BJ) (156 atoms): 463 s on 8 vCPUs (AMD EPYC).", "searches for saddles and their ends with a learned potential, and not DFT (156 atoms): 117 s on one shared H100.", "r²SCAN+rVV10 relaxation in VASP, with the learned potential PET-MAD choosing the steps, 5 runs (154 to 156 atoms): 1,002 to 1,999 s each on 32 vCPUs (AMD EPYC, Intel Xeon).", "r²SCAN+rVV10 single point in VASP, after a rough start in RPBE, 9 runs (154 to 156 atoms): 292 to 1,432 s each on 32 vCPUs (AMD EPYC, Intel Xeon).", "r²SCAN+rVV10 relaxation of a molecule in VASP, with the learned potential PET-MAD choosing the steps (2 atoms): 57 s on 8 vCPUs (AMD EPYC).", "r²SCAN+rVV10 single point of a molecule in VASP, after a rough start in RPBE (2 atoms): 91 s on 8 vCPUs (AMD EPYC).", "r²SCAN+rVV10 search for saddles and their ends in VASP, with the learned potential PET-MAD choosing the steps (156 atoms): 86,938 s on 32 vCPUs (Intel Xeon).", "search for the lowest product with the learned potential PET-MAD and D3(BJ) (156 atoms): 283 s on 16 vCPUs (Intel Xeon).", "rev-vdW-DF2 single point of a molecule in VASP, after a rough start in RPBE (2 atoms): 48 s on 8 vCPUs (AMD EPYC).", "RPBE single point of a molecule in VASP, after a rough start in RPBE (2 atoms): 26 s on 8 vCPUs (AMD EPYC).", "HSE06-D3(BJ) single point of a molecule in VASP, after a rough start in RPBE (2 atoms): 37 s on 8 vCPUs (AMD EPYC).", "rev-vdW-DF2 single point in VASP, after a rough start in RPBE, 3 runs (154 to 156 atoms): 286 to 371 s each on 16 vCPUs (Intel Xeon).", "RPBE single point in VASP, after a rough start in RPBE, 3 runs (154 to 156 atoms): 239 to 348 s each on 16 vCPUs (Intel Xeon).", "HSE06-D3(BJ) single point in VASP, after a rough start in RPBE, 3 runs (154 to 156 atoms): 565 to 823 s each on 32 vCPUs (AMD EPYC, Intel Xeon).", "r²SCAN+rVV10 force constants by finite differences in VASP, 3 runs (154 to 156 atoms): 5,407 to 9,505 s each on 32 vCPUs (AMD EPYC, Intel Xeon).", "r²SCAN+rVV10 force constants by finite differences in VASP (2 atoms): 359 s on 8 vCPUs (AMD EPYC)."]}